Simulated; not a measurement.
{"formula": "La3CrWO6S3", "space_group": "P6_3/m", "property": "electric field gradients and quadrupole couplings", "method": {"name": "r²SCAN", "program": "dft", "known_error": "In our tests on 74 crystals, none a known magnet or with a U, 83 quadrupole couplings lay typically 10% from the measured ones, but small ones can be far off, and in four salts with nearly degenerate d orbitals Fe's Mössbauer splittings were mostly 1.6 to 3 times too large."}, "notes": ["The gradients are for atoms at rest. Vzz is the tensor's principal value of largest size. A coupling is the size of eQVzz/h, for the isotope's tabulated quadrupole moment Q (Stone, IAEA, INDC(NDS)-0833, 2021).", "Spin–orbit coupling is left out, which can move the gradients at and beside W. In our tests it moved some heavy elements' by next to nothing, and Bi's in Bi₂Se₃ by over half.", "We haven't compared a gradient at W with measurement, so the known error doesn't cover it.", "The gradients are those of the magnetic state, whose order, uneven filling of the orbitals or slight distortion can give a site a gradient or an asymmetry that the structure's symmetry forbids. Where it makes a site's atoms differ, the largest is given. An NQR line leaves out the hyperfine field of that order, which would split it.", "The remaining notes are on the crystal's structure and ground state.", "r²SCAN can choose the wrong magnetic order, or give one to a crystal that really has none."], "caution": "Some of these results are doubtful; see the notes after them.", "values": {"sites": {"La": {"Vzz_1e21_V_per_m2": -4.77, "asymmetry": 0.81, "Vzz_axis": "at right angles to c", "isotope": "139La", "quadrupole_coupling_size_MHz": 23.8, "highest_NQR_line_MHz": 4.73}, "Cr": {"Vzz_1e21_V_per_m2": -0.91, "asymmetry": 0.0, "isotope": "53Cr", "quadrupole_coupling_size_MHz": 3.29, "highest_NQR_line_MHz": 1.65}, "W": {"Vzz_1e21_V_per_m2": -48.6, "asymmetry": 0.0}, "O": {"Vzz_1e21_V_per_m2": 3.72, "asymmetry": 0.87, "isotope": "17O", "quadrupole_coupling_size_MHz": 2.3, "highest_NQR_line_MHz": 0.622}, "S": {"Vzz_1e21_V_per_m2": -5.25, "asymmetry": 0.5, "isotope": "33S", "quadrupole_coupling_size_MHz": 8.8, "highest_NQR_line_MHz": 4.58}}}, "structure": {"cell": {"a": 9.455, "c": 5.553}, "sites": [["La", "6h", 0.4081, 0.0889, 0.25], ["Cr", "2b", 0, 0, 0], ["W", "2c", "1/3", "2/3", 0.25], ["O", "12i", 0.1631, 0.5284, 0.0265], ["S", "6h", 0.0442, 0.8199, 0.25]], "relaxed_in": "r²SCAN", "starting_structure": "a calculated one from the Materials Project"}, "ground_state": {"method": "r²SCAN", "program": "dft", "energy_above_hull_meV_per_atom": 0, "magnetic_order": "antiferromagnetic"}, "notes_on_the_results": {"notes": ["Where the asymmetry is near 1, Vzz's sign and axis say little.", "The remaining notes are on the crystal's structure and ground state.", "Without a U, the gap in r²SCAN of a compound with moments on an open d shell can be several times too narrow."]}, "run_times": {"this_property": ["r²SCAN single point with electric field gradients (28 atoms, 112 k-points, spin-polarised): 38 s on 16 vCPUs (AMD EPYC)."]}}